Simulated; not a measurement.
{"series": "TiBr2* + H* → TiBr* + HBr*, on the clean faces of conductors", "what_changes": "the face", "about": "These values are gathered from the members' own records, and the series may have further members that aren't given here. A pair of members is compared in the methods that have both. The methods disagree on it if two put it in opposite orders, each by more than any stated margin, and it's otherwise too close to tell if one is within that margin. Signs are counted likewise. A percentage is null where the mean size is within the margin. Agreement between methods doesn't show that they're right.", "quantities": [{"quantity": "the reaction's energy, in eV", "methods_and_checks": ["Plane-wave PAW DFT. rev-vdW-DF2 made the structures and vibrations, from starts that learned potentials proposed, and r²SCAN+rVV10, optB88-vdW and RPBE are single points on those structures. optB88-vdW is close kin to rev-vdW-DF2, so their agreement shows little, and RPBE has no dispersion, so it binds large fragments too weakly. A star marks what is adsorbed. Each fragment is alone in its cell on a clean face, where a film that grows is crowded and rough. Energies are electronic, with no zero-point energy unless they say so. Against 9 binding energies of H, O and small molecules on Ru, Rh and Ir, derived from measurements, the mean absolute error was 0.33 eV (29% of the mean size) in rev-vdW-DF2, 0.49 (43%) in r²SCAN+rVV10, 0.33 (29%) in optB88-vdW and 0.29 (25%) in RPBE. In rev-vdW-DF2, all of them were too strong. RPBE's error is mostly that of NH₃ and two alkanes, which it binds too weakly or not at all. In rev-vdW-DF2, 7 differences between them of over 0.2 eV (0.61 on average) were 25% off, and 100% had the right sign. So rev-vdW-DF2 missed our pass mark (0.2 eV and 25%, with differences under 50% off and 85% right in sign). Trends between faces are barely tested. No measured case had a halogen, a precursor or a large ligand, or was on Mo or a compound. In all 26 whole reactions that were checked against tabulated enthalpies (of metal halides, carbonyls and RuO₄), all four methods put the way from the gaseous precursor to the film too far uphill, by a mean 1.6 to 1.9 eV a molecule (47% to 57% of the mean size). Their spread doesn't show this error, and how it's shared among the steps is unknown."], "members": [{"member": "Al₃Ti(110)", "note": "TiBr* had the program's warning on its electronic state: unconfirmed state.", "rev-vdW-DF2": 2.0, "r²SCAN+rVV10": 2.05, "optB88-vdW": 2.03, "RPBE": 1.58}, {"member": "C49-TiSi₂(021)", "rev-vdW-DF2": 1.43, "r²SCAN+rVV10": 1.6, "optB88-vdW": 1.4, "RPBE": 1.07}, {"member": "C54-TiSi₂(111)", "rev-vdW-DF2": 1.35, "r²SCAN+rVV10": 1.43, "optB88-vdW": 1.34, "RPBE": 1.01}, {"member": "C54-TiSi₂(131)", "rev-vdW-DF2": 2.42, "r²SCAN+rVV10": 2.52, "optB88-vdW": 2.45, "RPBE": 2.28}, {"member": "TiSi(210)", "rev-vdW-DF2": 2.33, "r²SCAN+rVV10": 2.27, "optB88-vdW": 2.33, "RPBE": 2.12}, {"member": "γ-TiAl(110)", "note": "TiBr2* has a moment, but r²SCAN+rVV10 would make the whole slab a magnet. So that method ran without spin, and its energy includes rev-vdW-DF2's change with spin, of -0.02 eV. TiBr2* has a moment in RPBE that differs from rev-vdW-DF2's by over 2 μB, so that energy may include the slab's own magnetism. TiBr* has a moment, but r²SCAN+rVV10 would make the whole slab a magnet. So that method ran without spin, and its energy includes rev-vdW-DF2's change with spin, of -0.04 eV.", "rev-vdW-DF2": 2.44, "r²SCAN+rVV10": 2.68, "optB88-vdW": 2.46, "RPBE": 2.21}]}, {"quantity": "the barrier, as the rise from the reactants to the highest of them, the top and the products, in eV"}]}